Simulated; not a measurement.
{"formula": "LaLuO3", "space_group": "Pnma", "property": "large polarons", "method": {"name": "r²SCAN, by Fröhlich's model and Feynman's solution of it, from the band masses, the Born charges and the vibrations at Γ", "program": "dft", "known_error": "In our tests on six simple semiconductors and halides, the electrons' coupling lay within 20% of the value that follows from measurements in five (listed by Devreese, arXiv:cond-mat/0004497) and was half of it in CuCl (whose measured phonon we took from memory), and holes, edges of d or f bands and compounds of Pb, Bi or Po weren't tested."}, "notes": ["r²SCAN puts lutetium's filled 4f level too high, which may make the holes too heavy. In our tests on 66 wide-gap oxides of Lu, their conductivity mass in r²SCAN was typically 1.5 times that on HSE06's bands, and in 20 it was over twice that.", "Masses are in electron masses, at the polar phonons' energy from each band edge, and α is the Fröhlich coupling. The model leaves out short-range forces, which can trap a carrier whatever its α.", "Here k is in the reciprocal vectors of the cell that is given.", "The remaining notes are on the crystal's structure and ground state.", "The gap in r²SCAN is typically 20 to 30% too narrow, by our tests."], "structure": {"cell": {"a": 6.007, "b": 8.373, "c": 5.819}, "sites": [["La", "4c", 0.049, 0.25, 0.4856], ["Lu", "4a", 0, 0, 0], ["O", "4c", 0.4496, 0.25, 0.6199], ["O", "8d", 0.1964, 0.5637, 0.6947]], "relaxed_in": "r²SCAN", "starting_structure": "a calculated one from the Materials Project"}, "values": {"electron_frohlich_coupling": 5.14, "electron_polaron_binding_meV": 327, "electron_polaron_mass_m_e": null, "hole_frohlich_coupling": 4.04, "hole_polaron_binding_meV": 251, "hole_polaron_mass_m_e": null, "mean_longitudinal_polar_phonon_meV": 59}, "ground_state": {"method": "r²SCAN", "program": "dft", "energy_above_hull_meV_per_atom": 0, "magnetic_order": "none"}, "notes_on_the_results": {"notes": ["ε∞ is 4.37 and ε₀ is 32.3, and 1/ε∞ − 1/ε₀, as a mean over directions, is 0.198. The longitudinal polar modes that screen most lie between 32 and 74 meV.", "Electrons, at Γ: the conductivity mass is 2.8, and α uses ⟨√m⟩² = 2.8. Summed over the polar modes, α is 5.14, and with a mean phonon of 59 meV the length √(ħ/2mω) is 4.8 Å. The polaron is bound by 327 meV, and its mass is 15. With the band's anisotropy, the coupling adds to the polaron's mass, to first order, as α = 6.05 would in a round band. By direction and band, the masses run from about 1.5 to 7.7 or more, so one mass stands for them only roughly. The polaron's mass counts as no value, since at so strong a coupling it rises steeply with any error in α, and the carrier may trap itself.", "Holes, at Γ: the conductivity mass is 1.9, and α uses ⟨√m⟩² = 1.7, over 2 bands. Summed over the polar modes, α is 4.04, and with a mean phonon of 59 meV the length √(ħ/2mω) is 6.2 Å. The polaron is bound by 251 meV, and its mass is 5.3. The bands' mixing, which is left out, would make the polaron heavier. By direction and band, the masses run from about 0.61 to 8.2 or more, so one mass stands for them only roughly. The band is no ellipsoid, and by a rough estimate its warping could change the polaron's mass by over a fifth. So the polaron's mass counts as no value. Another valley at the zone-boundary point k = (0.5, 0, 0.5), 0.13 eV further from the gap, is left out.", "Each band within 0.12 eV of an edge is calculated out to 0.4 Å⁻¹ from it, and interpolated smoothly between the calculated directions. The conductivity mass is from the carriers' mean squared speed in those bands, by Boltzmann's weights. Their kT is set to two fifths of the phonons' energy, so that a parabolic band's current would be carried at that energy.", "For the coupling and the range of masses, a band is taken as a parabola in each direction, which understates α and the polaron's mass where it flattens further out. Where it doesn't reach the phonons' energy, the parabola is fitted where it comes nearest to that, and is rough. In the coupling, a split-off band counts by its Boltzmann factor at 300 K, or is left out if it's over 0.04 eV away and flat in some direction. A polaron's mass is the conductivity mass times the factor that Feynman's whole solution gives for the ellipsoid that best fits its band."]}, "run_times": {"this_property": ["r²SCAN DFPT Γ-point phonons, permittivity and Born charges with their ground state (20 atoms, 36 k-points, 144-point k-mesh for the field's response in a reduced basis): 18 min on 16 vCPUs (Intel Xeon).", "r²SCAN single point with band energies (20 atoms, 36 k-points, bands at 56 k-points): 18 s on 16 vCPUs (AMD EPYC).", "r²SCAN single point with band energies, 4 runs (20 atoms, 36 k-points): from 27 s (bands at 4 k-points) to 3.5 min (bands at 169 k-points) on 4 vCPUs (Intel Xeon), summing to 5.0 min.", "Together these used 5.1 vCPU-hours."]}}